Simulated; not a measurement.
{"formula": "ZnV2O4", "space_group": "Cm", "property": "altermagnetism and spin splitting", "method": {"name": "r²SCAN+U (U = 1 eV on V)", "program": "dft", "known_error": "Its classing of a given order agreed with a second analysis for all 137 antiferromagnets in our tests, so it is as sure as the calculated order and structure."}, "notes": ["In the calculated order, spins are opposed in all of the V1–V3 pairs at 2.95 Å and in none of the V3–V3 pairs at 3.00 Å. An element's sites are numbered as they come in the structure. The real crystal's pattern can be another.", "The remaining notes are on the crystal's structure and ground state.", "In our tests on oxides, the gap in r²SCAN with a U missed measured ones by 0.5 eV on average, and was about as often too wide as too narrow.", "r²SCAN+U can choose the wrong magnetic order, or give one to a crystal that really has none.", "With a U, an order of the d orbitals can distort a crystal far more than it really does."], "values": {"is_altermagnet": false, "largest_spin_moment_within_a_sphere_μB": 1.51}, "measured": ["Measured on ZnV2O4 (Fd-3m): ordered moment 0.65 μB (for V, in the slightly tetragonal phase below 51 K, at 1.8 K, by neutron diffraction, on a powder).", "Measured on ZnV2O4 (phase not stated): ordered moment 0.8 μB (for V, 4.2 K).", "Measured on ZnV2O4 (spinel): ordered moment 0.6 μB (for V, approximate, below Néel temperature)."], "structure": {"cell": {"a": 10.318, "b": 5.943, "c": 5.945, "beta": 124.68}, "sites": [["Zn", "2a", 0, 0, 0], ["Zn", "2a", 0.3756, 0, 0.1257], ["V", "2a", 0.376, 0, 0.6326], ["V", "2a", 0.7542, 0, 0.26], ["V", "4b", 0.1278, 0.2474, 0.6302], ["O", "2a", 0.13, 0, 0.8544], ["O", "2a", 0.1337, 0, 0.4024], ["O", "2a", 0.6232, 0, 0.8663], ["O", "2a", 0.6251, 0, 0.3994], ["O", "4b", 0.3646, 0.2336, 0.8563], ["O", "4b", 0.3857, 0.2376, 0.3961]], "relaxed_in": "r²SCAN+U (U = 1 eV on V)", "starting_structure": "a calculated one from the Materials Project"}, "ground_state": {"method": "r²SCAN+U", "program": "dft", "energy_above_hull_meV_per_atom": 73, "magnetic_order": "antiferromagnetic"}, "notes_on_the_results": {"notes": ["It isn't an altermagnet, since a translation takes one spin's atoms to the other's, which makes the two spins' bands the same at every k-point. None of the orders that were searched is one.", "The remaining notes are on the crystal's structure and ground state.", "The crystal's structure is within 0.1 Å of space group R3m.", "The crystal's relaxation began in space group R3m with 14 atoms in the primitive cell, and didn't keep that symmetry.", "The crystal lies 73 meV per atom above another structure of this formula, one from the Materials Project in space group I4_1/a."]}}